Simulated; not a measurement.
{"formula": "HoRh2", "space_group": "Fd-3m", "property": "relaxed structure and ground state", "method": {"name": "OFR2", "program": "VASP 6.6.1", "in_general": "The crystal is relaxed with density functional theory in VASP, a plane-wave PAW code, using OFR2, a meta-GGA functional that takes the density's Laplacian in place of the orbitals' kinetic energy, with spin. DFT starts from a learned potential's guess (PET-MAD or PET-OMat) where that lies near the starting structure, and from the starting structure too where the guess goes far. A few collinear magnetic orders are tried wherever a moment survives, and the relaxation keeps the starting symmetry unless such an order lowers it. All this is at 0 K, for perfectly ordered crystals, without zero-point energy, spin–orbit coupling, a Hubbard U or long-range dispersion forces. VASP gives the energies, forces and stresses, and our own optimiser moves the atoms and the cell, with the stress corrected for the finite cutoff. In our tests 14 of 17 magnets with up to four atoms gave a result, for 4 to 38 core-hours each, and most larger ones hadn't after three hours on 16 CPUs. Its stress missed its energy's slope by enough to move the volumes of elemental H, Mn and Fe by 4 to 5%, and its forces on Zr were noisy by up to 0.08 eV/Å. Two elements that it doesn't take here converged in it to energies that seem too low by over 0.1 eV per atom, and a compound could do the same.", "caveats": ["Holding 4f in the core can leave false steps in formation energy against La and Lu, which keep it in the valence. We haven't measured them in OFR2. A frozen 4f shell overstates the lanthanides' contraction. In our r²SCAN tests against measured cells, insulators' volumes were typically 2% too large with Pr or Nd and 1 to 2% too small with Dy to Tm, against 0.5% too large with Y, La or Lu.", "In our tests this functional took one or more elements, which it isn't run on, to energies that seem too low by over 0.1 eV per atom. A compound could do the same.", "Our PAW files hold the 4f electrons of Ho in the core, as those of a trivalent ion, so its 4f moments and levels are left out unless a method treats that shell by name."]}, "notes": ["Ho is calculated as trivalent, with its 4f electrons held in the core, so their moment and levels are left out.", "Holding 4f in the core can leave false steps in formation energy against La and Lu, which keep it in the valence. We haven't measured them in OFR2. A frozen 4f shell overstates the lanthanides' contraction. In our r²SCAN tests against measured cells, insulators' volumes were typically 2% too large with Pr or Nd and 1 to 2% too small with Dy to Tm, against 0.5% too large with Y, La or Lu."], "structure": {"origin_choice": 2, "cell": {"a": 7.426}, "sites": [["Ho", "8a", 0.125, 0.125, 0.125], ["Rh", "16d", 0.5, 0.5, 0.5]], "relaxed_in": "OFR2", "starting_structure": "a measured one from the Crystallography Open Database", "before_relaxation": {"space_group": "Fd-3m", "origin_choice": 2, "cell": {"a": 7.425}, "sites": [["Ho", "8a", 0.125, 0.125, 0.125], ["Rh", "16d", 0.5, 0.5, 0.5]]}}, "values": {"volume_Å3_per_atom": 17.07, "density_g_per_cm3": 12.02, "formation_energy_eV_per_atom": -0.764, "band_gap_eV": 0.0, "magnetic_order_without_4f_moments": "none"}, "measured": ["Measured at an unlisted temperature: a = 7.425 Å (Loebich and Raub, Journal of the Less-Common Metals 46, 1, 1976; COD 1522391). The relaxed volume is the same."], "notes_on_the_results": {"notes": ["Relaxed HoRh₂: space group Fd-3m, 6 atoms in the primitive cell, 17.07 Å³ per atom, 12.02 g/cm³", "Neighbours: Ho has 12 Rh at 3.08 Å and 4 Ho at 3.22 Å. Rh has 6 Rh at 2.63 Å and 6 Ho at 3.08 Å [icosahedron].", "Formation energy: −0.764 eV per atom, from hcp Ho (space group P6_3/mmc) and fcc Rh (space group Fm-3m).", "Magnetism: no moments. No lower state came from starting with parallel spins. Ho's 4f moment is left out, since its 4f electrons are held in the core.", "Band gap (OFR2): none, so it is a metal. The density of states at the Fermi level, averaged over about 0.1 eV, is 0.49 per eV per atom."]}, "run_times": {"this_calculation": ["VASP, OFR2 single point, 4 runs (6 atoms): from 62 s (6×6×6 k-mesh, light settings) to 2.0 min (6×6×6 k-mesh, spin-polarised, light settings) on 4 vCPUs, summing to 6.5 min.", "The learned potential PET-OMat, finite-difference Hessian to precondition DFT's relaxation (6 atoms): 9 s on 4 vCPUs (AMD EPYC).", "VASP, OFR2 relaxation (6 atoms, 6×6×6 k-mesh, 3 steps): 3.3 min on 4 vCPUs (AMD EPYC).", "VASP, OFR2 single point with band energies (6 atoms, 432 k-points, bands at 45 k-points): 3.1 min on 4 vCPUs (AMD EPYC).", "Together these used 52 vCPU-minutes."]}}